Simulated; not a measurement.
{"formula": "Tb3Ru4Al12", "space_group": "P6_3/mmc", "property": "Mössbauer parameters", "of": {"nucleus": "99Ru"}, "method": {"name": "r²SCAN", "program": "our DFT code", "known_error": "In our tests its isomer shifts missed 11 measured ones by 0.06 mm/s on average, of a range of 1.9."}, "notes": ["The parameters are for atoms at rest. Velocities are for the γ ray of 89.4 keV. The coupling is eQVzz, for the excited level's tabulated quadrupole moment Q of +231 mb (Stone, IAEA, INDC(NDS)-0833, 2021). A site's number counts its element's sites in the structure's order.", "The hyperfine field rests on the calculated magnetic order, leaves out its orbital and dipolar parts, which can be as large, and isn't given as a value. In our tests on two oxides, with parallel spins, it was 0.9 and 2.9 times the measured one.", "The isomer shift is against Ru metal, from the density at the nucleus by a straight line that is fitted to the measured shifts of 11 sites. Four of those are complex ions, which we calculated in salts of our own choice. We haven't compared this nucleus's calculated couplings with measured ones. Any hyperfine field from the 4f moments of Tb is left out.", "The gradients are those of the magnetic state, whose order, uneven filling of the orbitals or slight distortion can give a site a gradient or an asymmetry that the structure's symmetry forbids.", "The remaining notes are on the crystal's structure and ground state.", "Tb is calculated as trivalent, with its 4f electrons held in the core, so their moment and levels are left out. Its PAW file is pslibrary's, regenerated with an added f projector that was set by agreement with VASP."], "caution": "The crystal's structure or ground state is in some doubt; see the notes after the results.", "values": {"sites": {"Ru1": {"isomer_shift_mm_per_s": -0.28, "quadrupole_coupling_mm_per_s": 0.25, "Vzz_1e21_V_per_m2": 3.26, "asymmetry": 0, "Vzz_axis": "along c (towards a neighbouring Al)", "contact_hyperfine_field_T": null}, "Ru2": {"isomer_shift_mm_per_s": -0.25, "quadrupole_coupling_mm_per_s": -0.26, "Vzz_1e21_V_per_m2": -3.36, "asymmetry": 0.38, "Vzz_axis": "at 78° to its shortest bond (to Al)", "contact_hyperfine_field_T": null}}, "mean_isomer_shift_mm_per_s": -0.25}, "structure": {"cell": {"a": 8.775, "c": 9.519}, "sites": [["Tb", "6h", 0.1933, 0.3866, 0.25], ["Ru", "2a", 0, 0, 0], ["Ru", "6g", 0.5, 0, 0], ["Al", "2b", 0, 0, 0.25], ["Al", "4f", "1/3", "2/3", 0.0084], ["Al", "6h", 0.5612, 0.1224, 0.25], ["Al", "12k", 0.1624, 0.3248, 0.5766]], "relaxed_in": "r²SCAN", "starting_structure": "a calculated one from the Materials Project"}, "ground_state": {"method": "r²SCAN", "program": "our DFT code", "energy_above_hull_meV_per_atom": 0, "magnetic_order_without_4f_moments": "ferromagnetic", "kind_of_order_is_decided_in_this_method": false}, "notes_on_the_results": {"notes": ["At Ru1 the calculation gives a contact hyperfine field of +0.3 T, counted as positive along the crystal's net spin moment.", "At Ru2 the calculation gives a contact hyperfine field of −2.0 T, counted as positive along the crystal's net spin moment.", "By Löwdin's projections, Ru1's d orbitals hold 7.75 electrons, and dxy + dx²−y² − (dxz + dyz)/2 − dz² is +0.09, with z along the axis of Vzz; Ru2's d orbitals hold 7.64 electrons, and dxy + dx²−y² − (dxz + dyz)/2 − dz² is +0.02, with z along the axis of Vzz. These counts move charge from anions to cations, so they compare only between sites with like neighbours, and to about 0.03 electron. A positive imbalance makes Vzz more positive, but uneven p orbitals, which aren't counted, often outweigh it.", "The remaining notes are on the crystal's structure and ground state.", "The magnetic order is undecided, since the lowest states are too close to rank with confidence. DFT often gives a metal weak moments, outside its 4f shells, that the real one lacks, so this one's may not be real. In the real crystal, ordered 4f spins can induce such weak moments, and set their order."]}, "run_times": {"this_property": ["Our DFT code, r²SCAN single point with electric field gradients, 2 runs (38 atoms, spin-polarised): 38 s (5×5×5 k-mesh) and 67 s (6×6×6 k-mesh) on 16 vCPUs (AMD EPYC).", "Our DFT code, r²SCAN single point (38 atoms, 6×6×6 k-mesh, spin-polarised): 85 s on 16 vCPUs (AMD EPYC).", "Together these used 51 vCPU-minutes."]}}